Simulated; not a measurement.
{"formula": "Rb2HgTcCl6", "space_group": "C2/m", "property": "effective masses", "method": {"name": "r²SCAN+rVV10 without spin–orbit coupling or phonons, as the bare bands' conductivity masses, averaged over each edge's carriers at 300 K", "program": "The DFT code and BoltzTraP2 26.3.1"}, "notes": ["A carrier's mass is the harmonic mean over directions.", "The distance to the next band is the least at one k-point, among the states within 0.1 eV of the edge.", "Spin–orbit coupling on its heavy atoms can change the masses markedly.", "The moments are held in their order, which a real crystal may have lost at 300 K. Another order, even of nearly the same energy, can halve or double a heavy mass.", "Values are capped at 50 mₑ. A heavier mass is only rough, and the interpolation's noise can make it far too light.", "The remaining notes are on the crystal's structure and ground state.", "Without a U, the gap in r²SCAN+rVV10 of a compound with moments on an open d shell can be several times too narrow.", "r²SCAN+rVV10 can choose the wrong magnetic order, or give one to a crystal that really has none."], "caution": "Some of these results are doubtful; see the notes after them.", "structure": {"cell": {"a": 11.982, "b": 6.923, "c": 9.422, "beta": 112.54}, "sites": [["Rb", "4i", 0.2899, 0, 0.3515], ["Hg", "2a", 0, 0, 0], ["Tc", "2c", 0, 0, 0.5], ["Cl", "4i", 0.2072, 0, 0.6621], ["Cl", "8j", 0.0355, 0.2415, 0.345]], "relaxed_in": "r²SCAN+rVV10", "starting_structure": "a calculated one from the Open Quantum Materials Database"}, "values": {"electron_mass_mₑ": 4.3, "electron_masses_by_direction_mₑ": {"along b": 1.5, "at 15° from the normal to the ab plane": 40, "at 15° from a": "over 50"}, "electron_density_of_states_mass_mₑ": 5.9, "effective_density_of_conduction_states_at_300_K_per_cm3": 3.6e+20, "distance_to_the_next_conduction_band_of_its_spin_eV": 0.04, "hole_mass_mₑ": 1.7, "hole_masses_by_direction_mₑ": {"along c": 0.71, "along b": 2.8, "normal to the bc plane": "over 50"}, "hole_density_of_states_mass_mₑ": 4.6, "effective_density_of_valence_states_at_300_K_per_cm3": 2.5e+20, "distance_to_the_next_valence_band_of_its_spin_eV": 0.14}, "ground_state": {"method": "r²SCAN+rVV10", "program": "dft", "energy_above_hull_meV_per_atom": 121, "magnetic_order": "antiferromagnetic"}, "notes_on_the_results": {"notes": ["Electrons: 1.47 mₑ along b, 40.4 at 15° from the normal to the ab plane and 1200 at 15° from a, with a harmonic mean of 4.26. Their density-of-states mass, with all bands and valleys, is 5.87 mₑ. At the edge's own wavevector, the next band of its spin lies 0.15 eV higher. Among the states within 0.1 eV of the edge, that vertical distance falls to about 0.04 eV.", "Holes: 0.71 mₑ along c, 2.75 along b and 94 normal to the bc plane, with a harmonic mean of 1.69. Their density-of-states mass, with all bands and valleys, is 4.64 mₑ. At the edge's own wavevector, the next band of its spin lies 0.43 eV lower. Among the states within 0.1 eV of the edge, that vertical distance falls to about 0.14 eV.", "The magnetic cell is twice as large as the crystal's primitive cell. That folds the bands, so the next band can be the same one, brought from another wavevector.", "The remaining notes are on the crystal's structure and ground state.", "The crystal's relaxation began in space group R-3 with 10 atoms in the primitive cell, and didn't keep that symmetry."], "on_the_method": {"known_error": "We have no test on magnets or on bands as narrow as its electrons', whose masses depend strongly on the functional, and whose real carriers often hop as small polarons."}}, "run_times": {"this_property": ["r²SCAN+rVV10 single point with band energies, 6 runs (20 atoms, 64 k-points, spin-polarised): from 12 s (bands at 1 k-point) to 4.6 min (bands at 320 k-points) on 16 vCPUs, summing to 12 min.", "BoltzTraP2, band interpolation and Boltzmann transport (20 atoms, 10 bands, 569 irreducible k-points): 6 s on 4 vCPUs (AMD EPYC).", "Together these used 3.2 vCPU-hours."]}}